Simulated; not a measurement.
{"material": "amorphous Zn₀.₉Hf₀.₁O₀.₈N₀.₂ on Ge", "family": "amorphous insulators on silicon, germanium and other cubic channels", "design": {"channel": "Ge", "host": "Zn", "guest": "Hf", "share": 0.1, "nitrogen": 0.2}, "what": "one periodic stack of amorphous Zn₀.₉Hf₀.₁O₀.₈N₀.₂ and Ge(001), with two interfaces", "formula": "Hf9Zn76Ge88N20O80", "method": "A stack is periodic, with two abrupt interfaces on Ge(001), and has no native oxide, interlayer, hydrogen or fixed charge. The insulator has just enough extra anions to take the electrons of the faces' cut bonds. The insulator was melted and quenched between the faces by the learned potential PET-MAD, with every mass set to 25 u, under restraints that keep the channel whole, its back bonds free of anions, the anions apart and the film unpolarised. Then r²SCAN relaxed it for up to about eight steps at one k-point, with the channel's inner planes held, and lined up the two sides by the potentials at their atoms. The insulator's edges are medians over 6 cells of the glass alone, which PET-MAD quenched and r²SCAN relaxed. They are from PBE0 with 1/ε∞ of exact exchange, in one snapshot of PET-MAD's zero-point and 300 K vibrations. The channel's edges are HSE06's at r²SCAN's lattice, with the valence edge raised as spin–orbit coupling raises r²SCAN's. The code is our DFT code, but for the channel's lattice and spin–orbit shift and the glass's ε∞, which are VASP's.", "check_against_measurements": {"summary": "This method failed its check, against internal photoemission from one group on 12 channels and photoemission from seven groups on silicon. Between channels, a change in the insulator's conduction edge over the channel's valence edge was 0.68 eV off (root mean square), where 0.5 was allowed and predicting no change gives 0.70. A change of insulator was 0.69 eV off for electrons, against 0.64, and 0.87 for holes, against 0.92. Without silica, both were about twice as far off as predicting no change. Against internal photoemission, the conduction edges of insulators other than silica lay 0.5 eV too low on silicon, on average, and 0.5 eV too high on germanium. Barriers for holes were 0.7 eV too high on average, and Al₂O₃'s and HfO₂'s on silicon 0.9 to 2.3 eV too high. Nine of the alloy channels weren't compared, SiGe among them. The channel's gap, which the barrier for electrons subtracts, is unchecked, as are the density, the permittivity and the bonds.", "properties": {}}, "caveats": ["The potential feels no long-range field, and it sets where the ions near the interface end up, and so the interface's dipole. Melting eight pairs again in r²SCAN moved their mean barriers by up to 0.7 eV, and the standard errors leave that out.", "A stack has a gap if r²SCAN gives it over 0.3 eV at its one k-point. The others are averaged in, and the mean is unsound if they are the majority.", "By our own rule, a cell is partly crystallised if its cations' strongest Bragg peak is over half a perfect crystal's. Glassy ones have 0.15 to 0.4 of it, and some lie between.", "The hybrid's gaps of these glasses can miss those of real films by about 2 eV either way. Silica's is 9.9 eV against a measured 8.9 (Afanas'ev and Stesmans, 2000)."], "this_stack": {"electron_barrier_ev": 0.089, "hole_barrier_ev": 1.821, "r2scan_gap_at_one_k_point_ev": 0.686}, "mean_of_all_stacks": {"electron_barrier_ev": 0.204, "hole_barrier_ev": 1.706, "percent_with_a_gap": 60.0}, "partly_crystallised": false, "strongest_bragg_peak_of_the_cations": 0.181, "mean_atom_of_the_channel_faces": {"bonds_to_insulator_anions": 2.0, "bonds_to_insulator_cations": 0.062, "bonds_along_the_face": 0.0, "share_with_under_four_bonds": 0.0}, "largest_force_left_ev_angstrom": 0.062, "quench_ps": 15.3, "structure_from_learned_potential": {"lattice_angstrom": [[11.361, 0.0, 0.0], [0.0, 11.361, 0.0], [0.0, 0.0, 34.981]], "sites_fractional": [["Ge", 0.0453, 0.0686, 0.4173], ["Ge", 0.2549, 0.2576, 0.4043], ["Ge", 0.9734, 0.4765, 0.4001], ["Ge", 0.2883, 0.767, 0.4057], ["Ge", 0.4882, 0.993, 0.4085], ["Ge", 0.7629, 0.2643, 0.4086], ["Ge", 0.4625, 0.466, 0.4148], ["Ge", 0.735, 0.7369, 0.4046], ["Ge", 0.1274, 0.3748, 0.363], ["Ge", 0.3737, 0.125, 0.3654], ["Ge", 0.1271, 0.8895, 0.3744], ["Ge", 0.3873, 0.6183, 0.3668], ["Ge", 0.6162, 0.3778, 0.3707], ["Ge", 0.8879, 0.1328, 0.3687], ["Ge", 0.6286, 0.8828, 0.3668], ["Ge", 0.8723, 0.6289, 0.3636], ["Ge", 0.0015, 0.2518, 0.3238], ["Ge", 0.2485, 0.9976, 0.3264], ["Ge", 0.0069, 0.7579, 0.328], ["Ge", 0.2525, 0.5054, 0.3253], ["Ge", 0.5025, 0.2503, 0.3266], ["Ge", 0.7573, 0.0055, 0.3272], ["Ge", 0.5053, 0.7527, 0.3259], ["Ge", 0.7448, 0.4984, 0.3262], ["Ge", 0.125, 0.125, 0.2842], ["Ge", 0.375, 0.375, 0.2842], ["Ge", 0.125, 0.625, 0.2842], ["Ge", 0.375, 0.875, 0.2842], ["Ge", 0.625, 0.125, 0.2842], ["Ge", 0.875, 0.375, 0.2842], ["Ge", 0.625, 0.625, 0.2842], ["Ge", 0.875, 0.875, 0.2842], ["Ge", 0.0, 0.0, 0.2436], ["Ge", 0.25, 0.25, 0.2436], ["Ge", 0.0, 0.5, 0.2436], ["Ge", 0.25, 0.75, 0.2436], ["Ge", 0.5, 0.0, 0.2436], ["Ge", 0.75, 0.25, 0.2436], ["Ge", 0.5, 0.5, 0.2436], ["Ge", 0.75, 0.75, 0.2436], ["Ge", 0.125, 0.375, 0.203], ["Ge", 0.375, 0.125, 0.203], ["Ge", 0.125, 0.875, 0.203], ["Ge", 0.375, 0.625, 0.203], ["Ge", 0.625, 0.375, 0.203], ["Ge", 0.875, 0.125, 0.203], ["Ge", 0.625, 0.875, 0.203], ["Ge", 0.875, 0.625, 0.203], ["Ge", 0.0, 0.25, 0.1624], ["Ge", 0.25, 0.0, 0.1624], ["Ge", 0.0, 0.75, 0.1624], ["Ge", 0.25, 0.5, 0.1624], ["Ge", 0.5, 0.25, 0.1624], ["Ge", 0.75, 0.0, 0.1624], ["Ge", 0.5, 0.75, 0.1624], ["Ge", 0.75, 0.5, 0.1624], ["Ge", 0.125, 0.125, 0.1218], ["Ge", 0.375, 0.375, 0.1218], ["Ge", 0.125, 0.625, 0.1218], ["Ge", 0.375, 0.875, 0.1218], ["Ge", 0.625, 0.125, 0.1218], ["Ge", 0.875, 0.375, 0.1218], ["Ge", 0.625, 0.625, 0.1218], ["Ge", 0.875, 0.875, 0.1218], ["Ge", 0.002, 0.9978, 0.0811], ["Ge", 0.2576, 0.2455, 0.0794], ["Ge", 0.0012, 0.4977, 0.0796], ["Ge", 0.2565, 0.7465, 0.0816], ["Ge", 0.5053, 0.9927, 0.0787], ["Ge", 0.7589, 0.2438, 0.0811], ["Ge", 0.4985, 0.4983, 0.082], ["Ge", 0.7488, 0.7531, 0.0786], ["Ge", 0.1334, 0.3732, 0.0393], ["Ge", 0.3846, 0.1177, 0.0375], ["Ge", 0.1337, 0.8742, 0.0435], ["Ge", 0.3727, 0.6168, 0.0398], ["Ge", 0.6274, 0.3707, 0.0457], ["Ge", 0.8831, 0.1192, 0.0379], ["Ge", 0.6257, 0.8719, 0.0327], ["Ge", 0.8798, 0.6307, 0.0394], ["Ge", 0.0393, 0.2218, 0.9998], ["Ge", 0.2439, 0.9993, 0.999], ["Ge", 0.0258, 0.7451, 0.0017], ["Ge", 0.2203, 0.5271, 0.9979], ["Ge", 0.5287, 0.2374, 0.0014], ["Ge", 0.7416, 0.026, 0.9929], ["Ge", 0.5131, 0.7074, 0.9957], ["Ge", 0.742, 0.501, 0.0056], ["N", 0.6573, 0.0522, 0.5347], ["O", 0.8669, 0.3786, 0.4247], ["O", 0.0076, 0.8355, 0.8176], ["N", 0.3552, 0.3526, 0.4294], ["Zn", 0.1403, 0.7439, 0.842], ["O", 0.0409, 0.4043, 0.663], ["N", 0.1583, 0.173, 0.4371], ["O", 0.1753, 0.0628, 0.7949], ["Hf", 0.0479, 0.7091, 0.7113], ["O", 0.3837, 0.6041, 0.6936], ["O", 0.4389, 0.8851, 0.5631], ["Zn", 0.1135, 0.6464, 0.4631], ["O", 0.415, 0.254, 0.8184], ["Zn", 0.6659, 0.9975, 0.9059], ["Zn", 0.6234, 0.4129, 0.7063], ["Zn", 0.2811, 0.7931, 0.7642], ["O", 0.9159, 0.5944, 0.6824], ["O", 0.1034, 0.5988, 0.5192], ["O", 0.7955, 0.0923, 0.6731], ["O", 0.5633, 0.7718, 0.5041], ["O", 0.9053, 0.7465, 0.7432], ["O", 0.9185, 0.9971, 0.7373], ["N", 0.1555, 0.523, 0.5997], ["Zn", 0.173, 0.1322, 0.6424], ["O", 0.8212, 0.2638, 0.9075], ["Zn", 0.8692, 0.6074, 0.881], ["O", 0.3584, 0.6507, 0.5348], ["O", 0.2595, 0.4926, 0.9492], ["Zn", 0.6054, 0.2568, 0.8307], ["Zn", 0.7797, 0.9337, 0.7113], ["Zn", 0.6849, 0.664, 0.4776], ["Zn", 0.379, 0.3576, 0.4847], ["Zn", 0.7708, 0.6672, 0.7093], ["Zn", 0.1498, 0.1581, 0.9212], ["O", 0.3717, 0.0932, 0.5856], ["N", 0.1473, 0.8484, 0.7365], ["Hf", 0.368, 0.2273, 0.7098], ["O", 0.8116, 0.5836, 0.5078], ["N", 0.963, 0.2649, 0.7435], ["Zn", 0.8927, 0.4565, 0.48], ["O", 0.0204, 0.2614, 0.9506], ["Zn", 0.9031, 0.1195, 0.9205], ["O", 0.9971, 0.8382, 0.9617], ["Hf", 0.9329, 0.4219, 0.7109], ["Zn", 0.213, 0.4038, 0.6346], ["Zn", 0.9043, 0.884, 0.4723], ["Zn", 0.4798, 0.5639, 0.6491], ["O", 0.2956, 0.7511, 0.8162], ["Zn", 0.623, 0.0842, 0.6718], ["O", 0.7107, 0.8034, 0.6851], ["Zn", 0.6642, 0.0161, 0.817], ["Zn", 0.8456, 0.837, 0.9373], ["Zn", 0.2296, 0.9801, 0.7108], ["O", 0.6401, 0.6319, 0.4249], ["Zn", 0.3129, 0.5723, 0.8195], ["Zn", 0.4182, 0.8731, 0.9347], ["Zn", 0.1128, 0.8979, 0.9208], ["N", 0.1991, 0.1348, 0.6937], ["Zn", 0.4043, 0.6355, 0.4825], ["O", 0.0862, 0.7223, 0.6546], ["O", 0.5186, 0.0284, 0.4576], ["Zn", 0.0452, 0.5275, 0.7819], ["O", 0.9523, 0.0733, 0.8143], ["N", 0.7074, 0.1656, 0.7979], ["O", 0.7824, 0.4185, 0.9646], ["O", 0.5824, 0.9809, 0.6276], ["Zn", 0.5608, 0.53, 0.8505], ["Zn", 0.8902, 0.724, 0.7963], ["O", 0.6306, 0.4799, 0.9009], ["N", 0.1075, 0.6258, 0.9813], ["O", 0.8931, 0.4976, 0.7633], ["Zn", 0.4664, 0.3782, 0.7789], ["O", 0.1483, 0.1155, 0.982], ["O", 0.2722, 0.6875, 0.4502], ["O", 0.2049, 0.8017, 0.5781], ["O", 0.7401, 0.1984, 0.4545], ["Zn", 0.413, 0.6291, 0.9001], ["Zn", 0.4433, 0.8908, 0.4837], ["N", 0.0428, 0.041, 0.8937], ["O", 0.8559, 0.837, 0.5261], ["O", 0.1436, 0.007, 0.6057], ["O", 0.5967, 0.5559, 0.5544], ["Hf", 0.2737, 0.9613, 0.5612], ["Zn", 0.4612, 0.8048, 0.8283], ["N", 0.2512, 0.3341, 0.5216], ["N", 0.5899, 0.4455, 0.6518], ["O", 0.7035, 0.3099, 0.5723], ["Zn", 0.1739, 0.4657, 0.5452], ["Zn", 0.5408, 0.027, 0.5741], ["O", 0.1622, 0.0792, 0.5304], ["O", 0.6118, 0.4254, 0.8123], ["O", 0.502, 0.9965, 0.9127], ["Zn", 0.0883, 0.4382, 0.8602], ["N", 0.5294, 0.6932, 0.8607], ["Zn", 0.285, 0.4829, 0.7235], ["Zn", 0.4956, 0.6302, 0.7409], ["Hf", 0.0005, 0.5751, 0.6263], ["O", 0.6318, 0.6001, 0.9859], ["O", 0.283, 0.8996, 0.5049], ["O", 0.0599, 0.7994, 0.4851], ["O", 0.1453, 0.2924, 0.8479], ["O", 0.2672, 0.9341, 0.9531], ["Zn", 0.7354, 0.5167, 0.7871], ["O", 0.1571, 0.2552, 0.6046], ["Zn", 0.8672, 0.1948, 0.7856], ["O", 0.5894, 0.2197, 0.884], ["O", 0.7904, 0.3682, 0.6881], ["Zn", 0.9207, 0.3865, 0.9309], ["N", 0.5239, 0.3016, 0.7325], ["Zn", 0.7573, 0.6192, 0.5625], ["Zn", 0.3015, 0.2489, 0.5674], ["Zn", 0.623, 0.1809, 0.7513], ["O", 0.7876, 0.7917, 0.4492], ["O", 0.3064, 0.9011, 0.6614], ["N", 0.7927, 0.9989, 0.944], ["O", 0.7468, 0.9326, 0.8586], ["O", 0.8844, 0.4415, 0.6052], ["Zn", 0.2683, 0.6446, 0.595], ["O", 0.4323, 0.7942, 0.7378], ["Zn", 0.477, 0.3225, 0.6402], ["O", 0.657, 0.5711, 0.7378], ["Zn", 0.5022, 0.9478, 0.7497], ["N", 0.9115, 0.1789, 0.5895], ["Zn", 0.3561, 0.3664, 0.9403], ["O", 0.1188, 0.5601, 0.7313], ["Hf", 0.5605, 0.3826, 0.5526], ["N", 0.4761, 0.7186, 0.9449], ["O", 0.4689, 0.163, 0.6632], ["Zn", 0.9173, 0.9675, 0.8574], ["Hf", 0.0424, 0.9585, 0.7754], ["Zn", 0.4122, 0.0168, 0.6387], ["Zn", 0.6873, 0.762, 0.8646], ["Zn", 0.1546, 0.8572, 0.6311], ["O", 0.5272, 0.2905, 0.5066], ["O", 0.2994, 0.2303, 0.9086], ["N", 0.4984, 0.296, 0.9546], ["N", 0.78, 0.7139, 0.9102], ["Hf", 0.5043, 0.7193, 0.563], ["N", 0.9778, 0.0351, 0.4644], ["Zn", 0.327, 0.1374, 0.7913], ["Zn", 0.0575, 0.1265, 0.569], ["Zn", 0.9876, 0.2972, 0.6237], ["O", 0.3598, 0.4932, 0.8674], ["Zn", 0.4547, 0.1558, 0.9143], ["Zn", 0.8931, 0.1535, 0.7105], ["O", 0.4857, 0.5051, 0.4645], ["Zn", 0.1701, 0.2264, 0.4897], ["O", 0.3272, 0.3663, 0.6716], ["O", 0.6534, 0.1543, 0.9831], ["O", 0.0125, 0.5293, 0.446], ["Zn", 0.9541, 0.6852, 0.5207], ["Zn", 0.3146, 0.3198, 0.8581], ["O", 0.8675, 0.8982, 0.6256], ["Zn", 0.206, 0.7406, 0.5234], ["O", 0.4244, 0.6782, 0.6136], ["Zn", 0.3704, 0.7665, 0.6841], ["Zn", 0.7638, 0.1405, 0.563], ["Zn", 0.0921, 0.1331, 0.843], ["O", 0.6325, 0.0244, 0.7247], ["Zn", 0.8706, 0.3428, 0.5588], ["Zn", 0.1256, 0.9639, 0.4876], ["O", 0.3958, 0.8697, 0.4254], ["Zn", 0.6911, 0.8863, 0.5274], ["O", 0.9969, 0.5087, 0.8997], ["O", 0.385, 0.531, 0.7713], ["Zn", 0.7405, 0.4192, 0.6331], ["O", 0.3772, 0.0701, 0.7421], ["Zn", 0.8945, 0.176, 0.4797], ["Zn", 0.8743, 0.0603, 0.6266], ["Hf", 0.6615, 0.3258, 0.9232], ["O", 0.6728, 0.7718, 0.5802], ["O", 0.9259, 0.3156, 0.5089], ["O", 0.2608, 0.3207, 0.747], ["O", 0.5204, 0.9394, 0.805], ["O", 0.128, 0.5677, 0.8254], ["Zn", 0.8878, 0.8365, 0.5785], ["Zn", 0.1199, 0.6169, 0.9266], ["O", 0.9153, 0.6637, 0.5843], ["Zn", 0.6398, 0.6366, 0.9283], ["O", 0.155, 0.7495, 0.8958], ["Zn", 0.6968, 0.8484, 0.6324], ["Zn", 0.6066, 0.1453, 0.4889], ["O", 0.4319, 0.3455, 0.5873], ["O", 0.7994, 0.6328, 0.8287], ["Zn", 0.1219, 0.2292, 0.7324]]}, "structure_after_r2scan": {"lattice_angstrom": [[11.361, 0.0, 0.0], [0.0, 11.361, 0.0], [0.0, 0.0, 34.981]], "sites_fractional": [["Ge", 0.038, 0.0658, 0.4155], ["Ge", 0.25, 0.2554, 0.4028], ["Ge", 0.9674, 0.4739, 0.3989], ["Ge", 0.2797, 0.7629, 0.4039], ["Ge", 0.4813, 0.9861, 0.4072], ["Ge", 0.7582, 0.2601, 0.406], ["Ge", 0.4588, 0.465, 0.4132], ["Ge", 0.732, 0.7323, 0.4034], ["Ge", 0.1233, 0.374, 0.3628], ["Ge", 0.3704, 0.1228, 0.365], ["Ge", 0.1227, 0.8882, 0.374], ["Ge", 0.3823, 0.6166, 0.3661], ["Ge", 0.6118, 0.3755, 0.3707], ["Ge", 0.8849, 0.1312, 0.3672], ["Ge", 0.6256, 0.8793, 0.3666], ["Ge", 0.8701, 0.6275, 0.3626], ["Ge", 0.9998, 0.2509, 0.3229], ["Ge", 0.2466, 0.9953, 0.3257], ["Ge", 0.0049, 0.756, 0.3269], ["Ge", 0.2497, 0.503, 0.3244], ["Ge", 0.5003, 0.2481, 0.3258], ["Ge", 0.7546, 0.0024, 0.3263], ["Ge", 0.5024, 0.7501, 0.3252], ["Ge", 0.7421, 0.4956, 0.3257], ["Ge", 0.125, 0.125, 0.2842], ["Ge", 0.375, 0.375, 0.2842], ["Ge", 0.125, 0.625, 0.2842], ["Ge", 0.375, 0.875, 0.2842], ["Ge", 0.625, 0.125, 0.2842], ["Ge", 0.875, 0.375, 0.2842], ["Ge", 0.625, 0.625, 0.2842], ["Ge", 0.875, 0.875, 0.2842], ["Ge", 0.0, 0.0, 0.2436], ["Ge", 0.25, 0.25, 0.2436], ["Ge", 0.0, 0.5, 0.2436], ["Ge", 0.25, 0.75, 0.2436], ["Ge", 0.5, 0.0, 0.2436], ["Ge", 0.75, 0.25, 0.2436], ["Ge", 0.5, 0.5, 0.2436], ["Ge", 0.75, 0.75, 0.2436], ["Ge", 0.125, 0.375, 0.203], ["Ge", 0.375, 0.125, 0.203], ["Ge", 0.125, 0.875, 0.203], ["Ge", 0.375, 0.625, 0.203], ["Ge", 0.625, 0.375, 0.203], ["Ge", 0.875, 0.125, 0.203], ["Ge", 0.625, 0.875, 0.203], ["Ge", 0.875, 0.625, 0.203], ["Ge", 0.0, 0.25, 0.1624], ["Ge", 0.25, 0.0, 0.1624], ["Ge", 0.0, 0.75, 0.1624], ["Ge", 0.25, 0.5, 0.1624], ["Ge", 0.5, 0.25, 0.1624], ["Ge", 0.75, 0.0, 0.1624], ["Ge", 0.5, 0.75, 0.1624], ["Ge", 0.75, 0.5, 0.1624], ["Ge", 0.125, 0.125, 0.1218], ["Ge", 0.375, 0.375, 0.1218], ["Ge", 0.125, 0.625, 0.1218], ["Ge", 0.375, 0.875, 0.1218], ["Ge", 0.625, 0.125, 0.1218], ["Ge", 0.875, 0.375, 0.1218], ["Ge", 0.625, 0.625, 0.1218], ["Ge", 0.875, 0.875, 0.1218], ["Ge", 0.9989, 0.0009, 0.0812], ["Ge", 0.2535, 0.2486, 0.0795], ["Ge", 0.999, 0.5007, 0.0797], ["Ge", 0.2532, 0.7498, 0.0817], ["Ge", 0.5023, 0.9955, 0.0788], ["Ge", 0.7554, 0.2469, 0.0812], ["Ge", 0.4955, 0.5007, 0.0821], ["Ge", 0.7454, 0.7548, 0.0791], ["Ge", 0.1313, 0.3783, 0.0385], ["Ge", 0.3793, 0.1215, 0.0377], ["Ge", 0.1281, 0.8766, 0.0431], ["Ge", 0.3684, 0.62, 0.0396], ["Ge", 0.6229, 0.373, 0.0453], ["Ge", 0.8782, 0.1222, 0.0376], ["Ge", 0.6223, 0.8745, 0.0328], ["Ge", 0.8747, 0.6326, 0.0395], ["Ge", 0.0326, 0.228, 0.0], ["Ge", 0.2356, 0.0055, 0.9988], ["Ge", 0.0182, 0.7478, 0.0017], ["Ge", 0.2163, 0.5332, 0.9966], ["Ge", 0.5216, 0.2416, 0.0015], ["Ge", 0.7354, 0.0296, 0.9933], ["Ge", 0.5069, 0.714, 0.996], ["Ge", 0.734, 0.5065, 0.0055], ["N", 0.6476, 0.0497, 0.5319], ["O", 0.8616, 0.3738, 0.4222], ["O", 0.9901, 0.8405, 0.8167], ["N", 0.3498, 0.3529, 0.428], ["Zn", 0.1216, 0.751, 0.8418], ["O", 0.0239, 0.4065, 0.6625], ["N", 0.152, 0.1689, 0.435], ["O", 0.1743, 0.0521, 0.7989], ["Hf", 0.0293, 0.7172, 0.71], ["O", 0.37, 0.6098, 0.6935], ["O", 0.429, 0.8841, 0.5602], ["Zn", 0.0976, 0.6458, 0.4623], ["O", 0.4043, 0.2532, 0.8179], ["Zn", 0.6543, 0.0093, 0.9064], ["Zn", 0.6048, 0.4174, 0.7048], ["Zn", 0.2645, 0.7984, 0.7643], ["O", 0.8984, 0.5984, 0.681], ["O", 0.0896, 0.5963, 0.5177], ["O", 0.7821, 0.0934, 0.6736], ["O", 0.5545, 0.7698, 0.5024], ["O", 0.8853, 0.7526, 0.7414], ["O", 0.9062, 0.0007, 0.7384], ["N", 0.1383, 0.5226, 0.5984], ["Zn", 0.1582, 0.1346, 0.642], ["O", 0.8104, 0.2747, 0.9065], ["Zn", 0.8563, 0.6148, 0.8792], ["O", 0.3433, 0.65, 0.5327], ["O", 0.2576, 0.5022, 0.9479], ["Zn", 0.5895, 0.2677, 0.8302], ["Zn", 0.7667, 0.9367, 0.7124], ["Zn", 0.6649, 0.6508, 0.4753], ["Zn", 0.3662, 0.3495, 0.483], ["Zn", 0.7532, 0.6702, 0.7079], ["Zn", 0.1385, 0.1668, 0.9207], ["O", 0.3615, 0.0917, 0.5842], ["N", 0.1319, 0.8531, 0.7357], ["Hf", 0.3505, 0.2326, 0.7092], ["O", 0.7967, 0.5772, 0.5065], ["N", 0.9472, 0.271, 0.7427], ["Zn", 0.8794, 0.4521, 0.4783], ["O", 0.0084, 0.2678, 0.951], ["Zn", 0.8913, 0.1298, 0.9205], ["O", 0.9858, 0.8399, 0.9618], ["Hf", 0.9138, 0.4253, 0.7098], ["Zn", 0.1957, 0.4053, 0.634], ["Zn", 0.8932, 0.8804, 0.4709], ["Zn", 0.4621, 0.5664, 0.648], ["O", 0.2767, 0.7601, 0.8166], ["Zn", 0.6091, 0.085, 0.6719], ["O", 0.6912, 0.809, 0.6859], ["Zn", 0.6378, 0.0295, 0.8188], ["Zn", 0.835, 0.8447, 0.936], ["Zn", 0.2153, 0.9861, 0.7106], ["O", 0.6398, 0.6213, 0.4211], ["Zn", 0.2974, 0.5833, 0.8201], ["Zn", 0.4093, 0.8785, 0.9344], ["Zn", 0.0989, 0.907, 0.921], ["N", 0.1774, 0.1406, 0.6939], ["Zn", 0.3785, 0.6186, 0.4811], ["O", 0.0696, 0.7255, 0.6532], ["O", 0.5094, 0.0223, 0.4561], ["Zn", 0.029, 0.5332, 0.7809], ["O", 0.9448, 0.0837, 0.8137], ["N", 0.6913, 0.1735, 0.7976], ["O", 0.7698, 0.4276, 0.9633], ["O", 0.5683, 0.9839, 0.6266], ["Zn", 0.5407, 0.5421, 0.8489], ["Zn", 0.872, 0.7315, 0.7946], ["O", 0.6129, 0.4899, 0.8995], ["N", 0.0986, 0.6271, 0.9812], ["O", 0.8768, 0.5033, 0.7624], ["Zn", 0.4454, 0.3822, 0.7786], ["O", 0.1403, 0.1222, 0.9819], ["O", 0.2564, 0.6814, 0.4475], ["O", 0.1939, 0.8023, 0.5766], ["O", 0.7309, 0.1937, 0.4514], ["Zn", 0.4018, 0.636, 0.9006], ["Zn", 0.4307, 0.8841, 0.4821], ["N", 0.03, 0.0493, 0.8937], ["O", 0.8392, 0.8325, 0.5243], ["O", 0.1356, 0.0076, 0.605], ["O", 0.5804, 0.5525, 0.5509], ["Hf", 0.2632, 0.9612, 0.5597], ["Zn", 0.4368, 0.8255, 0.83], ["N", 0.2374, 0.3307, 0.5201], ["N", 0.5745, 0.4493, 0.65], ["O", 0.6878, 0.3055, 0.5715], ["Zn", 0.1583, 0.462, 0.544], ["Zn", 0.5327, 0.0229, 0.5722], ["O", 0.1488, 0.0773, 0.5291], ["O", 0.5936, 0.4343, 0.8117], ["O", 0.4894, 0.0024, 0.911], ["Zn", 0.0755, 0.4434, 0.8596], ["N", 0.5106, 0.7079, 0.8592], ["Zn", 0.2687, 0.4976, 0.7245], ["Zn", 0.4824, 0.6341, 0.7414], ["Hf", 0.9845, 0.5776, 0.6249], ["O", 0.6246, 0.6064, 0.9861], ["O", 0.2711, 0.8987, 0.5032], ["O", 0.0475, 0.7974, 0.4848], ["O", 0.1338, 0.2977, 0.8484], ["O", 0.2573, 0.9412, 0.9528], ["Zn", 0.7196, 0.521, 0.7866], ["O", 0.1421, 0.2554, 0.6033], ["Zn", 0.8516, 0.1989, 0.7845], ["O", 0.5812, 0.2236, 0.8836], ["O", 0.7717, 0.3708, 0.6874], ["Zn", 0.9104, 0.3947, 0.9309], ["N", 0.5053, 0.3075, 0.732], ["Zn", 0.7412, 0.613, 0.5608], ["Zn", 0.2883, 0.2477, 0.5667], ["Zn", 0.6071, 0.188, 0.7507], ["O", 0.7753, 0.7873, 0.4488], ["O", 0.2945, 0.9053, 0.6613], ["N", 0.783, 0.0068, 0.9435], ["O", 0.7287, 0.9432, 0.8574], ["O", 0.8693, 0.4404, 0.6043], ["Zn", 0.2533, 0.6423, 0.5926], ["O", 0.4196, 0.7986, 0.7395], ["Zn", 0.4634, 0.3234, 0.6388], ["O", 0.6413, 0.5747, 0.737], ["Zn", 0.4866, 0.9533, 0.7482], ["N", 0.899, 0.1774, 0.5883], ["Zn", 0.3496, 0.3725, 0.9393], ["O", 0.1028, 0.5725, 0.7309], ["Hf", 0.5477, 0.3788, 0.5506], ["N", 0.4684, 0.7243, 0.9451], ["O", 0.4565, 0.1651, 0.6635], ["Zn", 0.8997, 0.9821, 0.8566], ["Hf", 0.0329, 0.964, 0.7765], ["Zn", 0.3988, 0.0221, 0.6376], ["Zn", 0.67, 0.7714, 0.8644], ["Zn", 0.145, 0.8567, 0.6298], ["O", 0.5153, 0.2867, 0.5045], ["O", 0.2895, 0.2368, 0.9082], ["N", 0.4912, 0.2991, 0.9543], ["N", 0.7675, 0.7222, 0.9085], ["Hf", 0.4924, 0.7175, 0.5612], ["N", 0.9687, 0.0309, 0.4623], ["Zn", 0.3413, 0.1053, 0.796], ["Zn", 0.047, 0.124, 0.5692], ["Zn", 0.9734, 0.2981, 0.6227], ["O", 0.3511, 0.4997, 0.8664], ["Zn", 0.4451, 0.1624, 0.9145], ["Zn", 0.8849, 0.1531, 0.7101], ["O", 0.4842, 0.5092, 0.4625], ["Zn", 0.1608, 0.2184, 0.4882], ["O", 0.3143, 0.3628, 0.6681], ["O", 0.6427, 0.1539, 0.9843], ["O", 0.9999, 0.5267, 0.4453], ["Zn", 0.9386, 0.6805, 0.5209], ["Zn", 0.3037, 0.3229, 0.8565], ["O", 0.8461, 0.8994, 0.6243], ["Zn", 0.1903, 0.7404, 0.5224], ["O", 0.409, 0.6767, 0.611], ["Zn", 0.3556, 0.773, 0.6857], ["Zn", 0.7532, 0.136, 0.5614], ["Zn", 0.0883, 0.135, 0.8427], ["O", 0.6194, 0.0283, 0.7256], ["Zn", 0.8547, 0.341, 0.5582], ["Zn", 0.114, 0.9614, 0.4865], ["O", 0.3897, 0.8622, 0.4236], ["Zn", 0.6767, 0.8862, 0.5196], ["O", 0.9838, 0.5167, 0.8988], ["O", 0.3699, 0.5395, 0.7721], ["Zn", 0.7254, 0.4209, 0.6323], ["O", 0.3605, 0.0727, 0.7402], ["Zn", 0.8838, 0.1707, 0.4782], ["Zn", 0.8571, 0.0618, 0.6263], ["Hf", 0.6498, 0.3364, 0.9214], ["O", 0.6581, 0.7622, 0.5817], ["O", 0.9048, 0.311, 0.5078], ["O", 0.2461, 0.3372, 0.7439], ["O", 0.477, 0.9725, 0.8069], ["O", 0.1124, 0.5731, 0.8246], ["Zn", 0.8545, 0.8332, 0.5774], ["Zn", 0.104, 0.627, 0.9264], ["O", 0.9, 0.6615, 0.582], ["Zn", 0.631, 0.6432, 0.9287], ["O", 0.1383, 0.7584, 0.8954], ["Zn", 0.677, 0.8474, 0.6328], ["Zn", 0.5963, 0.1435, 0.4863], ["O", 0.4202, 0.3429, 0.5854], ["O", 0.7824, 0.6402, 0.8275], ["Zn", 0.1088, 0.2433, 0.7325]]}, "definitions": "The barrier for holes is the channel's valence edge less the insulator's, and that for electrons is the insulator's conduction edge less the channel's. By our own rule, the glass's valence edge passes over one filled level for every 20 anions, which in oxides usually puts it 0.2 to 0.7 eV under the highest, and with nitrogen can put it further. Its conduction edge passes over up to as many empty levels that are spread over fewer than ten atoms.", "run_times": ["r²SCAN and HSE06 on the channel's crystal in our DFT code (8 atoms): 44 s on 16 vCPUs (Intel Xeon).", "melt, quench and vibrations of the glass with PET-MAD, 6 runs (140 atoms): 2,527 to 3,465 s each on 4 vCPUs (AMD EPYC).", "r²SCAN relaxation of the glass in our DFT code, 6 runs (140 atoms): 494 to 1,724 s each on 16 vCPUs (AMD EPYC, Intel Xeon).", "levels of the glass in our DFT code, once with HSE06 and twice with dielectric-dependent PBE0, 6 runs (140 atoms): 813 to 2,065 s each on 16 vCPUs (AMD EPYC, Intel Xeon).", "melt and quench of the insulator on the channel with PET-MAD, 10 runs (273 atoms): 650 to 1,771 s each on 16 vCPUs (AMD EPYC, Intel Xeon).", "r²SCAN relaxation of the stack in our DFT code, 10 runs (273 atoms): 376 to 1,138 s each on 16 vCPUs (Intel Xeon)."]}